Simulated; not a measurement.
{"formula": "LaNbGe", "space_group": "I4/mmm", "property": "a calculation that gave no result", "of": {"calculation": "the spins' linear response", "settings": {"transition": "Néel", "functional": "r2SCAN"}}, "method": {"name": "the spins' linear response, for the crystal as relaxed in r²SCAN", "program": "dft"}, "notes": ["The remaining notes are on the crystal's structure and ground state.", "r²SCAN can give a metal moments that are too large, or that the real one lacks, and can choose the wrong order."], "caution": "The crystal's structure or ground state is in some doubt; see the notes after the results.", "structure": {"cell": {"a": 4.08, "c": 17.092}, "sites": [["La", "4e", 0, 0, 0.1751], ["Nb", "4c", 0, 0.5, 0], ["Ge", "4e", 0, 0, 0.3888]], "relaxed_in": "r²SCAN", "starting_structure": "a calculated one from the Alexandria database"}, "ground_state": {"method": "r²SCAN", "program": "dft", "energy_above_hull_meV_per_atom": 74, "magnetic_order": "antiferromagnetic"}, "notes_on_the_results": {"notes": ["The calculation in r²SCAN gave no ordering temperature. The response couldn't be completed, as happens where a moment dies on the finer mesh or the state is unstable, so there are no values.", "The remaining notes are on the crystal's structure and ground state.", "In its magnetic order, a distortion strains the crystal by up to 0.5%, which is averaged out in the structure that is given."]}, "run_times": {"this_calculation": ["r²SCAN single point (12 atoms, 60 k-points, spin-polarised, light settings): 34 s on 4 vCPUs (Intel Xeon).", "r²SCAN single point with exchange couplings, stopped by an error (12 atoms, 288 k-points, spin-polarised): 2.4 min on 16 vCPUs (Intel Xeon).", "Together these used 41 vCPU-minutes."]}}